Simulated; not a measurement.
{"title": "The residual resistivity of Ta (bcc) with Nb on sites of Ta, 6.0 for each 100 of all its sites", "composition, at.%": {"Ta": 94.0, "Nb": 6.0}, "the perfect crystal": "Ta (bcc), Im-3m (229)", "series": ["The residual resistivity of Ta (bcc) with Nb on sites of Ta", "The residual resistivity of Ta (bcc) with defects, about 6 for each 100 of all the crystal's sites", "The residual resistivity of metals with Nb on sites of the host, about 6 for each 100 of all the crystal's sites"], "method": "The Kubo–Greenwood formula, summed by our own script on the levels and velocities of plane-wave PAW DFT in VASP 6.6.1, in r²SCAN, PBEsol and LDA, all on structures that PBEsol relaxed at 400 eV on 2×2×2 k-points. Each method has one self-consistent run on each cell, on 8 other inequivalent k-points, at 400 eV, with a Gaussian smearing of 0.1 eV and the PBE PAW datasets Nb_pv and Ta. The runs have no spin, and no moments were tried. A periodic cell conducts perfectly by itself, so each one's conductivity, as a mean over directions, was summed with an added scattering rate η of 0.1 to 0.5 eV (a Lorentzian's half width), and fitted to 1/(ρ + aη) + cη. The result is the cells' mean ρ, and the extrapolation is our own. The atoms are at rest, so it leaves out phonons, as well as grain boundaries, surfaces, spin–orbit coupling and localisation beyond the cell.", "structures found by": "Three supercells of different shapes each had 200 Ta sites. In each, 12 random Ta atoms were replaced by Nb. Each cell was shaken and relaxed on the learned potential PET-MAD, and PBEsol then relaxed its atoms and its cell. The disorder is frozen in, and wasn't annealed. We didn't calculate whether the crystal would hold so much, or would hold it in this form, so a real film may instead have other defects, clusters or a second phase.", "our tests": "We compared about 680 of our results with about 3 defects for each 100 sites, in PBEsol, with the dilute limit by another method and program, which they needn't match exactly. In hosts with ample carriers, about 530 defects with no spin gave a median of 0.99 times that limit, with four fifths between 0.78 and 1.22 times, and all between 0.3 and 2.5. Another 70 weak scatterers, whose limit is under 5 µΩ·cm, gave 0.8 to 2.3 times, and 34 that were run with spin 0.2 to 1.9. In semimetals and other hosts with few carriers, 46 gave 0.1 to 3.3 times. That leaves out the cases that we call unresolved and ten whose guests lay in another place, and no larger amount was compared. The functionals share these errors, so their spread is no bound on them.", "lab check": "This method narrowly passed its lab check on crystals. r²SCAN (or PBEsol, for three with moments) was off by a factor of 1.32 on average, where our limit for passing is 1.35, against the measured residual resistivities of 21 crystals with 2 to 26% of vacancies or solutes. It gave 0.6 to 1.3 times the measured value, but 3.5 times for one nitride whose perfect crystal is unstable. It put in the right order all ten pairs that differ only in amount, and whose measured values differ by over 20%. None had interstitials or exchanged atoms, and none was of NiAl, TiN, Ru, Mo, Rh or Ir.", "doubts": ["Spin–orbit coupling, which these values lack, raised the resistivity of a lone defect of their sort by 37% in our other runs."], "results": {"r²SCAN": {"the residual resistivity, in µΩ·cm": 0.99, "the same from each cell alone, µΩ·cm": [1.1, 0.98, 0.92], "the same from η of 0.2 to 0.6 eV, µΩ·cm": 1.1, "the same for the perfect crystal, which should give zero, µΩ·cm": 0.0, "states at the Fermi level, per eV and atom": 1.2, "the perfect crystal's states there": 1.2}, "PBEsol": {"the residual resistivity, in µΩ·cm": 0.91, "the same from each cell alone, µΩ·cm": [0.98, 0.96, 0.79], "the same from η of 0.2 to 0.6 eV, µΩ·cm": 1.0, "the same for the perfect crystal, which should give zero, µΩ·cm": 0.0, "states at the Fermi level, per eV and atom": 1.2, "the perfect crystal's states there": 1.3}, "LDA": {"the residual resistivity, in µΩ·cm": 0.83, "the same from each cell alone, µΩ·cm": [0.9, 0.87, 0.72], "the same from η of 0.2 to 0.6 eV, µΩ·cm": 0.91, "the same for the perfect crystal, which should give zero, µΩ·cm": 0.0, "states at the Fermi level, per eV and atom": 1.2, "the perfect crystal's states there": 1.3}}, "the methods' range, as % of their mean": 18, "the resistivity over the number of defects for each 100 of all the sites, µΩ·cm": {"r²SCAN": 0.17, "PBEsol": 0.15, "LDA": 0.14}, "each element's rough share of the states at the Fermi level within the atoms' spheres, in r²SCAN, %": {"Ta": 95, "Nb": 5}, "the relaxed cells, in PBEsol": {"density, g/cm³": 16.6, "the perfect crystal's density, g/cm³": 17.1, "swelling over the perfect crystal with as many sites, % by volume (unsure by 0.5 points or more)": 0.0, "the largest principal strain of any cell against the perfect crystal, at equal volumes, % (unsure by up to 2 points)": 0.1, "rms move of the atoms from their sites, Å": 0.01, "shortest and typical distance from an atom of the first element to the nearest of the second, Å": {"Nb–Nb": [2.82, 3.59], "Nb–Ta": [2.81, 2.82], "Ta–Ta": [2.8, 2.83]}}, "the first cell": {"vectors, Å": [[-3.28, -6.547, -13.1], [3.27, -13.075, 6.543], [-14.74, -1.64, 4.909]], "atoms, Å": [["Nb", -4.93, -17.98, -4.91], ["Nb", -8.2, -17.99, 1.63], ["Nb", -1.65, -14.71, -1.64], ["Nb", -0.01, -13.08, -0.01], ["Nb", -9.83, -9.83, -0.01], ["Nb", -9.83, -6.53, -0.01], ["Nb", -9.83, -13.08, 6.54], ["Nb", -1.64, -4.91, -1.65], ["Nb", 0.0, -9.81, 3.27], ["Nb", -4.91, -8.17, 4.91], ["Nb", -1.65, -4.91, 1.65], ["Nb", -11.47, -4.9, 4.91], ["Ta", -9.84, -19.63, -3.29], ["Ta", -8.21, -17.99, -4.92], ["Ta", -6.56, -16.36, -6.56], ["Ta", -6.56, -19.62, -3.29], ["Ta", -3.29, -16.36, -6.53], ["Ta", -1.65, -14.73, -8.2], ["Ta", -1.63, -17.99, -4.91], ["Ta", -14.75, -14.72, -4.91], ["Ta", -13.11, -13.09, -6.55], ["Ta", -14.75, -17.99, -1.65], ["Ta", -13.11, -16.36, -3.29], ["Ta", -11.47, -14.72, -4.92], ["Ta", -9.83, -13.09, -6.56], ["Ta", -8.19, -11.44, -8.19], ["Ta", -6.55, -9.82, -9.83], ["Ta", -4.92, -8.16, -11.46], ["Ta", -13.12, -19.62, -0.01], ["Ta", -11.47, -17.99, -1.64], ["Ta", -9.84, -16.36, -3.28], ["Ta", -8.19, -14.72, -4.9], ["Ta", -6.56, -13.09, -6.56], ["Ta", -4.92, -11.45, -8.17], ["Ta", -3.28, -9.82, -9.83], ["Ta", -8.2, -17.99, -1.67], ["Ta", -6.56, -16.36, -3.28], ["Ta", -4.92, -14.7, -4.91], ["Ta", -3.28, -13.08, -6.56], ["Ta", -1.64, -11.45, -8.19], ["Ta", -4.92, -17.99, -1.62], ["Ta", -3.28, -16.35, -3.28], ["Ta", -1.65, -14.72, -4.93], ["Ta", -0.01, -16.34, -3.27], ["Ta", -16.39, -9.83, -6.56], ["Ta", -14.74, -8.17, -8.18], ["Ta", -14.74, -11.45, -4.9], ["Ta", -13.11, -9.83, -6.56], ["Ta", -11.47, -8.18, -8.19], ["Ta", -14.75, -14.73, -1.65], ["Ta", -13.1, -13.09, -3.28], ["Ta", -11.47, -11.46, -4.92], ["Ta", -9.83, -9.82, -6.55], ["Ta", -8.19, -8.18, -8.19], ["Ta", -6.56, -6.54, -9.83], ["Ta", -13.11, -16.36, -0.01], ["Ta", -11.47, -14.73, -1.64], ["Ta", -9.83, -13.08, -3.28], ["Ta", -8.19, -11.46, -4.92], ["Ta", -6.56, -9.81, -6.55], ["Ta", -4.92, -8.18, -8.19], ["Ta", -3.27, -6.55, -9.83], ["Ta", -11.49, -17.99, 1.63], ["Ta", -9.83, -16.36, -0.01], ["Ta", -8.19, -14.73, -1.65], ["Ta", -6.56, -13.08, -3.27], ["Ta", -4.92, -11.46, -4.91], ["Ta", -3.28, -9.81, -6.55], ["Ta", -1.65, -8.18, -8.19], ["Ta", -6.57, -16.36, 0.0], ["Ta", -4.94, -14.72, -1.64], ["Ta", -3.28, -13.09, -3.27], ["Ta", -1.65, -11.45, -4.92], ["Ta", -3.27, -16.34, -0.01], ["Ta", -0.01, -13.08, -3.3], ["Ta", -0.01, -16.36, -0.01], ["Ta", -14.74, -8.19, -4.92], ["Ta", -13.1, -6.54, -6.55], ["Ta", -14.75, -11.45, -1.65], ["Ta", -13.1, -9.82, -3.27], ["Ta", -11.48, -8.2, -4.92], ["Ta", -9.83, -6.55, -6.55], ["Ta", -13.11, -13.09, -0.01], ["Ta", -11.47, -11.45, -1.64], ["Ta", -9.83, -9.82, -3.3], ["Ta", -8.19, -8.18, -4.92], ["Ta", -6.55, -6.55, -6.55], ["Ta", -4.92, -4.93, -8.19], ["Ta", -13.09, -16.34, 3.27], ["Ta", -11.47, -14.72, 1.63], ["Ta", -9.83, -13.1, -0.01], ["Ta", -8.2, -11.44, -1.64], ["Ta", -6.56, -9.81, -3.27], ["Ta", -4.91, -8.18, -4.91], ["Ta", -3.28, -6.55, -6.55], ["Ta", -9.83, -16.36, 3.27], ["Ta", -8.19, -14.7, 1.63], ["Ta", -6.56, -13.08, -0.01], ["Ta", -4.92, -11.45, -1.65], ["Ta", -3.28, -9.82, -3.28], ["Ta", -1.64, -8.18, -4.91], ["Ta", -6.56, -16.35, 3.27], ["Ta", -4.92, -14.72, 1.63], ["Ta", -3.29, -13.08, -0.01], ["Ta", -1.64, -11.43, -1.64], ["Ta", -14.74, -11.45, 1.63], ["Ta", -1.64, -14.72, 1.65], ["Ta", 1.63, -14.71, 1.62], ["Ta", -16.38, -6.55, -3.28], ["Ta", -14.74, -8.18, -1.65], ["Ta", -13.1, -6.55, -3.28], ["Ta", -13.13, -9.81, -0.01], ["Ta", -11.46, -8.18, -1.64], ["Ta", -9.83, -6.54, -3.3], ["Ta", -8.17, -4.91, -4.92], ["Ta", -13.1, -13.09, 3.26], ["Ta", -11.47, -11.45, 1.63], ["Ta", -8.2, -8.17, -1.64], ["Ta", -6.56, -6.55, -3.27], ["Ta", -4.92, -4.91, -4.91], ["Ta", -11.45, -14.71, 4.91], ["Ta", -9.83, -13.08, 3.25], ["Ta", -8.19, -11.44, 1.63], ["Ta", -6.54, -9.81, -0.01], ["Ta", -4.91, -8.17, -1.64], ["Ta", -3.28, -6.54, -3.28], ["Ta", -1.64, -4.91, -4.93], ["Ta", -9.84, -16.37, 6.54], ["Ta", -8.2, -14.71, 4.9], ["Ta", -6.56, -13.07, 3.26], ["Ta", -4.92, -11.45, 1.63], ["Ta", -3.28, -9.82, -0.01], ["Ta", -1.64, -8.19, -1.65], ["Ta", -4.92, -14.71, 4.9], ["Ta", -3.28, -13.08, 3.27], ["Ta", -1.64, -11.44, 1.63], ["Ta", 0.0, -9.79, -0.02], ["Ta", -1.64, -14.72, 4.91], ["Ta", -0.01, -13.09, 3.29], ["Ta", 1.61, -11.45, 1.63], ["Ta", -14.74, -4.91, -1.65], ["Ta", -14.75, -8.17, 1.64], ["Ta", -13.13, -6.55, -0.01], ["Ta", -11.46, -4.91, -1.62], ["Ta", -13.1, -9.81, 3.26], ["Ta", -11.46, -8.18, 1.63], ["Ta", -8.19, -4.91, -1.64], ["Ta", -6.55, -3.27, -3.27], ["Ta", -11.47, -11.45, 4.91], ["Ta", -9.83, -9.81, 3.28], ["Ta", -8.2, -8.17, 1.63], ["Ta", -6.54, -6.55, -0.01], ["Ta", -4.93, -4.91, -1.64], ["Ta", -3.27, -3.27, -3.27], ["Ta", -11.47, -14.71, 8.18], ["Ta", -8.19, -11.45, 4.91], ["Ta", -6.56, -9.81, 3.27], ["Ta", -4.91, -8.17, 1.61], ["Ta", -3.27, -6.54, 0.0], ["Ta", -8.2, -14.71, 8.18], ["Ta", -6.54, -13.08, 6.54], ["Ta", -4.92, -11.46, 4.91], ["Ta", -3.3, -9.81, 3.27], ["Ta", -1.64, -8.19, 1.64], ["Ta", 0.0, -6.53, 0.0], ["Ta", -3.28, -13.07, 6.54], ["Ta", -1.64, -11.44, 4.89], ["Ta", -0.01, -13.07, 6.55], ["Ta", 1.63, -11.44, 4.91], ["Ta", -14.75, -4.91, 1.64], ["Ta", -13.08, -6.54, 3.27], ["Ta", -11.46, -4.91, 1.61], ["Ta", -9.83, -3.25, 0.0], ["Ta", -13.11, -9.81, 6.55], ["Ta", -11.47, -8.2, 4.91], ["Ta", -9.84, -6.54, 3.29], ["Ta", -8.19, -4.91, 1.64], ["Ta", -6.56, -3.27, 0.0], ["Ta", -11.45, -11.45, 8.17], ["Ta", -9.83, -9.8, 6.54], ["Ta", -8.21, -8.17, 4.91], ["Ta", -6.56, -6.55, 3.27], ["Ta", -4.93, -4.91, 1.64], ["Ta", -3.27, -3.28, 0.0], ["Ta", -1.64, -1.62, -1.63], ["Ta", -9.83, -13.08, 9.83], ["Ta", -8.19, -11.44, 8.17], ["Ta", -6.55, -9.81, 6.54], ["Ta", -3.28, -6.54, 3.27], ["Ta", -0.02, -3.28, 0.0], ["Ta", -1.62, -8.18, 4.9], ["Ta", 0.0, -6.51, 3.26], ["Ta", -13.1, -3.28, 3.27], ["Ta", -13.08, -6.54, 6.54], ["Ta", -9.83, -3.27, 3.27], ["Ta", -8.19, -1.64, 1.64], ["Ta", -8.17, -4.91, 4.91], ["Ta", -6.56, -3.27, 3.27], ["Ta", -4.91, -1.66, 1.63], ["Ta", -14.75, -21.26, -1.65]]}, "run_times": ["relaxations with the learned potential PET-MAD, and not DFT, 4 runs (200 atoms): 22 to 104 s each on 4 vCPUs (AMD EPYC, Intel Xeon).", "PBEsol relaxation, in VASP, 8 runs (200 atoms): 259 to 1,854 s each on 32 vCPUs (AMD EPYC).", "r²SCAN single point with optical matrix elements, in VASP, 6 runs (200 atoms): 3,623 to 5,293 s each on 32 vCPUs (AMD EPYC, Intel Xeon).", "PBEsol single point with optical matrix elements, in VASP, 6 runs (200 atoms): 925 to 4,488 s each on 32 vCPUs (AMD EPYC, Intel Xeon).", "LDA single point with optical matrix elements, in VASP, 6 runs (200 atoms): 1,363 to 3,376 s each on 32 vCPUs (AMD EPYC, Intel Xeon)."]}